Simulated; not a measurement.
{"formula": "Sr8AlRh3O16", "space_group": "I-42m", "property": "magnetic moments under pressure", "method": {"name": "r²SCAN, from cells of slightly less and more volume with the shape and atoms relaxed, at 0 K", "program": "dft", "known_error": "In our tests of r²SCAN on three strongly magnetic metals, the net moment's fall with pressure was within 12% of the measured one in two of them, but three times too small in YFe₂, and in 29 crystals whose d ln m/d ln V was 1 or more, another meta-GGA found no magnetic order in half, and typically differed by a factor of two in the rest."}, "notes": ["The remaining notes are on the crystal's structure and ground state.", "Without a U, r²SCAN can turn an insulating oxide or halide with moments into a metal.", "r²SCAN can give a metal moments that are too large, or that the real one lacks, and can choose the wrong order."], "caution": "The crystal's structure or ground state is in some doubt; see the notes after the results.", "structure": {"cell": {"a": 5.439, "c": 25.422}, "sites": [["Sr", "4e", 0, 0, 0.1731], ["Sr", "4e", 0, 0, 0.3247], ["Sr", "8h", 0, 0.5, 0.0706], ["Al", "2a", 0, 0, 0], ["Rh", "2b", 0, 0, 0.5], ["Rh", "4d", 0, 0.5, 0.25], ["O", "4e", 0, 0, 0.0757], ["O", "4e", 0, 0, 0.4212], ["O", "8h", 0, 0.5, 0.169], ["O", "8i", 0.2013, 0.2013, 0.2495], ["O", "8i", 0.2471, 0.2471, 0]], "relaxed_in": "r²SCAN", "starting_structure": "a guess, made by putting other elements into another crystal's structure, and relaxing or resizing it with learned potentials"}, "values": {"log_moment_slope_with_log_volume": 0.1, "hydrostatic_bulk_modulus_GPa": 132}, "ground_state": {"method": "r²SCAN", "program": "dft", "energy_above_hull_meV_per_atom": 0, "magnetic_order": "antiferromagnetic", "kind_of_order_is_decided_in_this_method": false}, "notes_on_the_results": {"notes": ["With 2% less and more volume (steps of 0.02 in ln V), and the shape and atoms relaxed, in the same magnetic order, the pressure changes by +2.78 and −2.49 GPa, which is a bulk modulus of 132 GPa. Each 1% of volume changes a by 0.35% and c by 0.29%.", "The integral of the spin density's size, which is 0.15 μB per atom, changes by −0.15% when squeezed and by +0.23% when stretched, so d ln m/d ln V is 0.10.", "The remaining notes are on the crystal's structure and ground state.", "The magnetic order is undecided, since the lowest states are too close to rank with confidence.", "In its magnetic order, a distortion strains the crystal by up to 0.3% and shifts atoms by up to 0.01 Å, which is averaged out in the structure that is given.", "The ground state leaves out spin–orbit coupling, which is strong on Rh, and can change or remove the moments, and with them the order and any gap."]}, "run_times": {"this_property": ["r²SCAN relaxation in a fixed cell, 8 runs (56 atoms, 128 k-points, spin-polarised): from 6.3 min (3 steps) to 9.2 min (5 steps) on 16 vCPUs (AMD EPYC), summing to 64 min."]}}